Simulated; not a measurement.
{"material": "amorphous Al₇₀Hf₂₃Nb₇ oxide", "nominal_atomic_percent": {"Al": 26.07, "Hf": 8.57, "Nb": 2.61, "O": 62.76}, "how_its_cells_were_made": "The learned potential PET-MAD-S 1.6 cooled 6 melts of about 99 atoms (starting temperature 3200 to 4400 K) at 71 to 96 K/ps, with its pressure corrected to DFT's, to 45% of their starting temperature, and then to 300 K in a few ps. VASP, in r²SCAN+rVV10 without spin, then relaxed each glass's atoms and volume at 0 K. Springs kept the hot anions from pairing. So fast a quench leaves more disorder than a real glass has, and the composition may really crystallise or unmix.", "cells": 6, "density": {"method": "The volume that VASP's r²SCAN+rVV10 gave after the learned potential's quench.", "known_error": "It was 4% from the measured density (root mean square) in 45 oxide glasses and dense films.", "g_per_cm3": 5.21}, "thermal_conductivity": {"method": "Calculated by the harmonic theory of Allen and Feldman, in r²SCAN+rVV10 without spin, by our plane-wave PAW DFT code. That relaxed each cell's atoms again at its volume, to 0.003 eV/Å, and found its force constants by perturbation theory, at 500 eV and Γ. They were interpolated to 4×4×4 wavevectors, with the long-ranged forces of the Born charges. A mode's diffusivity sums its couplings to the others by the heat flux, and we gave that sum's delta function a Gaussian's standard deviation of 1.4 to 1.5 meV, which is four spacings of the lower half of the modes. The modes have Bose–Einstein statistics, and the structure is frozen at every temperature. Anharmonicity, the long free paths of sound waves, any electrons' heat and a film's interfaces are left out.", "known_error": "It usually reads low, and it failed its check on films. For about 55 bulk oxide glasses at room temperature, it gave a median 0.8 of the measured value, and 0.65 to 1.1 for eight in ten. About a quarter of those were measured as diffusivities, which we multiplied by our own heat capacities. For 19 oxide and nitride films the median was 0.8 too, but that range was 0.5 to 1.6, and it predicted the changes between one laboratory's films no better than assuming none. In–Zn and In–Ga–Zn oxides read 0.45 to 0.75, and no oxide of Hf or Zr could be checked. Other temperatures are nearly unchecked, and the cold values can be much lower still, as Si₃N₄'s was at 100 K.", "numerical_tests": "In tests on three to fourteen oxide cells each, other k-points, a higher cutoff or HSE06 moved the value at 300 K by under 2%. Twice the atoms moved Al₂O₃'s by 2%, and SiO₂'s by −1 ± 8%. VASP's force constants, with our own sum, agreed within 3% in two cells.", "at_300_k_w_per_m_k": 1.09, "its_standard_error_over_the_cells": 0.005, "by_cell_at_300_k_w_per_m_k": {"1": 1.1, "2": 1.09, "3": 1.09, "4": 1.09, "5": 1.09, "6": 1.06}, "thermal_diffusivity_at_300_k_mm2_per_s": 0.43, "by_temperature_w_per_m_k": {"100 K": 0.414, "150 K": 0.65, "200 K": 0.839, "250 K": 0.982, "300 K": 1.09, "400 K": 1.23, "500 K": 1.31, "600 K": 1.35}}, "minimum_thermal_conductivity": {"method": "Cahill and Pohl's formula, for comparison, with the speeds of sound from Voigt's averages of VASP's r²SCAN+rVV10 elastic constants. For those a learned potential proposed how the ions follow a strain.", "known_error": "For about 75 oxides and nitrides, the value at 300 K was a median 1.0 times the measured one, and 0.7 to 1.6 for eight in ten. Such cells' Young's moduli average about a fifth under the measured ones, so the speeds are probably a tenth low.", "longitudinal_and_transverse_speeds_km_per_s": [6.32, 3.41], "at_300_k_w_per_m_k": 1.2, "at_high_temperature_w_per_m_k": 1.5}, "thermodynamics": {"method": "Our harmonic sums over the same r²SCAN+rVV10 modes of our DFT code, at constant volume.", "known_error": "They weren't checked against measurements. They leave out anharmonicity, expansion, the glass transition and the configurational entropy.", "heat_capacity_j_per_g_k": {"100 K": 0.158, "150 K": 0.263, "200 K": 0.355, "250 K": 0.429, "300 K": 0.486, "400 K": 0.564, "500 K": 0.61, "600 K": 0.639}, "vibrational_entropy_at_300_k_j_per_k_and_mole_of_atoms": 15.2, "zero_point_energy_mev_per_atom": 83.8}, "vibrations": {"method": "Our sums over the same harmonic r²SCAN+rVV10 modes and Allen–Feldman diffusivities of our DFT code, with the cells pooled. A participation ratio is 1 where all atoms share a mode's energy equally.", "known_error": "They weren't checked against measurements. In four cells of various glasses, VASP's wavenumbers agreed within about 5 cm⁻¹ (root mean square). So small a cell describes the lowest band poorly, and overstates a localised mode's participation ratio.", "columns": ["per cent of the modes", "their mean diffusivity in mm²/s", "per cent of the conductivity at 300 K", "their mean participation ratio at Γ", "per cent of the infrared intensity at Γ, by the Born charges of every cell"], "by_wavenumber_per_cm": {"0 to 100": [4.6, 0.737, 11.4, 0.15, 0.6], "100 to 200": [12.5, 0.443, 18.2, 0.29, 2.9], "200 to 300": [14.4, 0.466, 20.4, 0.45, 7.6], "300 to 400": [14.5, 0.456, 18.1, 0.46, 12.9], "400 to 500": [13.5, 0.42, 13.4, 0.43, 14.7], "500 to 600": [12.3, 0.345, 8.5, 0.39, 19.7], "600 to 700": [9.8, 0.301, 4.8, 0.33, 17.3], "700 to 800": [8.7, 0.266, 3.0, 0.27, 13.8], "800 to 900": [7.1, 0.263, 1.9, 0.21, 7.9], "900 to 1000": [2.4, 0.188, 0.4, 0.08, 2.3], "1000 to 1100": [0.1, 0.101, 0.0, 0.03, 0.2]}}, "dielectric_response": {"method": "Perturbation theory in r²SCAN+rVV10 by our DFT code, on a shifted 2×2×2 mesh, with the ions' part from the harmonic modes at Γ. One soft mode can dominate that part in a cell, so these are medians over every cell.", "known_error": "These weren't themselves checked against measurements. In 356 oxide cells both constants were a median 2% above those of a method in VASP, whose static constant erred by about 25% against measured oxides. That one was 1.6 to 1.8 times too high for five of nine films with much La or Zr, and only 0.4 to 0.6 of the four highest measured constants, those of Nb₂O₅, SrTa₂O₆, LaLuO₃ and a bismuth borate.", "electronic_dielectric_constant": 3.44, "static_dielectric_constant": 12.4, "mean_born_charges_e": {"Al": 2.92, "Hf": 4.7, "Nb": 5.24, "O": -2.07}}, "run_times": ["r²SCAN+rVV10 relaxation, perturbation theory with a field and Allen–Feldman sums in our DFT code, 6 runs (97 to 102 atoms): 390 to 490 s each on 16 vCPUs (AMD EPYC)."]}